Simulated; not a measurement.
{"formula": "NbCoRhIn", "space_group": "F-43m", "property": "optical response and colour of a metal", "method": {"name": "r²SCAN", "program": "dft", "known_error": "In our tests on 21 metals, its reflectance near 633 nm missed the measured one by 4 percentage points in the median, but by 19 to 28 in copper, TiN and AuAl₂, and in an earlier test by 38 in VN."}, "notes": ["The spectrum is that of independent particles, without local fields or spin–orbit coupling. The free electrons' damping isn't calculated, but taken as 0.1 eV. The transitions between bands are smeared by 0.1 eV, and their lifetimes, which would smooth peaks and dips, are left out.", "A reflectance is a flat surface's at normal incidence, and the colour is that of its mirror reflection in daylight. They and ε are means over polarisations. The film is free-standing and has that mean ε, and the sunlight is AM1.5G. The sphere is far smaller than the wavelength, and a value for a range is a mean over photon energy.", "These are the figures of the magnetic order that is given, and can change much with that order. The plasma energy and colour can be far off if the moments are false.", "The remaining notes are on the crystal's structure and ground state.", "r²SCAN can give a metal moments that are too large, or that the real one lacks, and can choose the wrong order."], "caution": "Some of these results are doubtful; see the notes after them.", "structure": {"cell": {"a": 6.295}, "sites": [["Nb", "4a", 0, 0, 0], ["Co", "4c", 0.25, 0.25, 0.25], ["Rh", "4d", 0.75, 0.75, 0.75], ["In", "4b", 0.5, 0.5, 0.5]], "relaxed_in": "r²SCAN", "starting_structure": "a calculated one from the Open Quantum Materials Database"}, "values": {"unscreened_plasma_energy_of_free_electrons_eV": null, "lowest_plasmon_eV": null, "interband_onset_eV": 0.66, "reflectance_percent": {"450 nm": 55, "550 nm": 58, "633 nm": 56, "650 nm": 55}, "permittivity_at_633_nm": {"ε1": 23, "ε2": 31}, "interband_ε2": {"0.5 eV": 0.12, "0.75 eV": 3.6, "1 eV": 21, "1.25 eV": 26, "1.5 eV": 25, "2 eV": 33, "3 eV": 26, "5 eV": 11}, "colour_CIELAB": {"L*": 80, "a*": -1, "b*": 2, "C*": 2}, "sunlight_absorbed_by_an_opaque_piece_percent": 45, "daylight_through_a_10_nm_film_percent": 13, "absorption_of_a_small_sphere_in_water_um2_per_um3": {"400 to 700 nm": 7.7, "700 to 1350 nm": 2.1}, "mean_interband_ε2_from_800_to_2500_nm": 16}, "ground_state": {"method": "r²SCAN", "program": "dft", "energy_above_hull_meV_per_atom": 0, "magnetic_order": "ferromagnetic"}, "notes_on_the_results": {"notes": ["In this method it is a semimetal, whose few free carriers depend on how the Fermi level is smeared. Their plasma energy comes out about 1.1 eV, which is too rough to count as a value, and the plasmon gets none either.", "Up to 8 eV, the mean ε₂ of the transitions between bands has a local peak of 34 at 2.1 eV. It first reaches 1 at 0.66 eV.", "The absorption of a small sphere of it in water has no strong, clear peak between 0.5 and 5 eV, but rises to 49 μm² per μm³ by 5 eV. The sphere's plasmon needs ε₁ near −3.5 and a small ε₂."]}, "run_times": {"this_property": ["r²SCAN single point with independent-particle optics (4 atoms, 16×16×16 k-mesh, 67 bands, k·p interpolation between the k-points, spin-polarised): 69 s on 4 vCPUs (AMD EPYC)."]}}